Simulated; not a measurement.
{"material": "amorphous Si₇₅Ba₂₅ oxynitride with 51% N", "nominal_atomic_percent": {"Ba": 10.44, "N": 29.7, "O": 28.54, "Si": 31.32}, "how_its_cells_were_made": "The learned potential PET-MAD-S 1.6 cooled 6 melts of about 101 atoms (starting temperature 3600 to 4300 K) at 78 to 95 K/ps, with its pressure corrected to DFT's, to 45% of their starting temperature, and then to 300 K in a few ps. VASP, in r²SCAN+rVV10 without spin, then relaxed each glass's atoms and volume at 0 K. Springs kept the hot anions from pairing. So fast a quench leaves more disorder than a real glass has, and the composition may really crystallise or unmix.", "cell": "Number 6 of 6. One cell's values scatter about the glass's.", "atoms_in_the_cell": {"Ba": 10, "N": 30, "O": 29, "Si": 32}, "structure": {"method": "A learned potential's quench, last relaxed in r²SCAN+rVV10 by our DFT code.", "cubic_cell_side_angstrom": 11.288, "positions_angstrom": {"Ba": [[0.99, 5.45, 8.59], [3.12, 0.54, 4.66], [8.83, 0.03, 0.43], [5.67, 1.67, 1.17], [8.6, 7.55, 10.54], [7.69, 4.66, 5.95], [0.13, 9.14, 2.39], [2.98, 7.26, 4.99], [4.85, 2.11, 8.13], [1.72, 3.16, 1.64]], "N": [[10.07, 8.84, 6.42], [8.54, 5.02, 10.7], [7.61, 7.47, 6.53], [1.21, 5.26, 5.77], [0.44, 9.69, 8.49], [5.98, 5.94, 9.9], [8.36, 5.32, 3.17], [9.49, 10.6, 4.21], [2.28, 0.48, 7.49], [10.49, 4.26, 1.51], [8.58, 2.75, 7.65], [6.18, 4.87, 0.9], [1.45, 2.74, 4.37], [2.68, 9.03, 6.96], [8.13, 3.28, 1.71], [8.9, 7.96, 4.08], [6.24, 10.2, 0.07], [11.08, 6.33, 3.44], [9.6, 0.11, 7.13], [3.89, 6.36, 11.25], [9.89, 7.07, 1.43], [11.22, 2.34, 8.1], [6.82, 9.78, 4.86], [1.68, 2.03, 9.81], [10.0, 1.94, 3.18], [1.32, 5.9, 0.9], [6.78, 2.99, 9.93], [9.69, 2.6, 10.48], [6.99, 10.42, 7.23], [10.22, 4.01, 4.47]], "O": [[9.03, 9.5, 8.86], [10.82, 9.44, 11.2], [10.64, 1.68, 5.71], [2.53, 10.07, 2.83], [7.75, 9.32, 2.19], [1.81, 10.69, 10.59], [3.67, 4.48, 9.1], [5.36, 0.87, 5.84], [3.04, 7.69, 2.19], [2.34, 3.1, 7.01], [6.24, 7.59, 1.01], [0.65, 10.5, 5.8], [3.5, 5.22, 2.51], [3.69, 7.0, 8.48], [2.95, 1.22, 0.87], [5.08, 9.41, 2.5], [3.66, 4.31, 4.99], [5.15, 8.36, 6.71], [5.93, 4.42, 3.52], [9.91, 6.18, 5.88], [4.65, 9.32, 9.14], [10.82, 0.39, 10.07], [3.7, 9.44, 0.34], [7.66, 0.58, 2.63], [10.45, 7.25, 8.69], [4.07, 2.63, 2.94], [4.17, 0.38, 10.13], [8.03, 0.69, 9.28], [7.84, 1.17, 5.13]], "Si": [[11.05, 5.45, 4.91], [4.75, 10.12, 10.54], [1.57, 10.25, 7.26], [11.13, 5.9, 1.67], [11.07, 2.55, 4.44], [8.76, 0.86, 3.75], [6.73, 0.06, 5.71], [6.94, 4.58, 10.52], [8.23, 2.4, 9.26], [2.86, 6.29, 1.31], [9.1, 7.61, 5.78], [8.14, 9.46, 3.82], [10.28, 10.45, 5.83], [9.89, 1.8, 7.14], [9.24, 3.84, 0.35], [4.31, 4.11, 3.46], [1.6, 1.91, 7.95], [9.34, 6.73, 3.0], [7.11, 4.57, 2.28], [11.15, 1.95, 9.77], [10.37, 8.72, 8.11], [5.55, 6.32, 0.28], [8.36, 10.81, 8.13], [3.98, 8.53, 7.88], [3.55, 9.24, 1.94], [6.3, 9.2, 1.42], [0.34, 10.25, 10.09], [9.47, 3.72, 2.86], [2.62, 0.79, 10.68], [6.69, 8.86, 6.4], [2.1, 3.83, 5.5], [4.26, 5.86, 9.56]]}}, "density": {"method": "The volume that VASP's r²SCAN+rVV10 gave after the learned potential's quench.", "known_error": "It was 4% from the measured density (root mean square) in 45 oxide glasses and dense films.", "g_per_cm3": 3.64}, "thermal_conductivity": {"method": "Calculated by the harmonic theory of Allen and Feldman, in r²SCAN+rVV10 without spin, by our plane-wave PAW DFT code. That relaxed the cell's atoms again at its volume, to 0.003 eV/Å, and found its force constants by perturbation theory, at 500 eV and Γ. They were interpolated to 4×4×4 wavevectors, with the long-ranged forces of the Born charges. A mode's diffusivity sums its couplings to the others by the heat flux, and we gave that sum's delta function a Gaussian's standard deviation of 1.5 meV, which is four spacings of the lower half of the modes. The modes have Bose–Einstein statistics, and the structure is frozen at every temperature. Anharmonicity, the long free paths of sound waves, any electrons' heat and a film's interfaces are left out.", "known_error": "It usually reads low, and it failed its check on films. For about 55 bulk oxide glasses at room temperature, it gave a median 0.8 of the measured value, and 0.65 to 1.1 for eight in ten. About a quarter of those were measured as diffusivities, which we multiplied by our own heat capacities. For 19 oxide and nitride films the median was 0.8 too, but that range was 0.5 to 1.6, and it predicted the changes between one laboratory's films no better than assuming none. In–Zn and In–Ga–Zn oxides read 0.45 to 0.75, and no oxide of Hf or Zr could be checked. Other temperatures are nearly unchecked, and the cold values can be much lower still, as Si₃N₄'s was at 100 K.", "at_300_k_w_per_m_k": 0.687, "along_x_y_and_z_at_300_k_w_per_m_k": [0.759, 0.646, 0.656], "by_temperature_w_per_m_k": {"100 K": 0.308, "150 K": 0.447, "200 K": 0.551, "250 K": 0.628, "300 K": 0.687, "400 K": 0.768, "500 K": 0.817, "600 K": 0.849}}, "dielectric_response": {"method": "Perturbation theory in r²SCAN+rVV10 by our DFT code, on a shifted 2×2×2 mesh, with the ions' part from the harmonic modes at Γ. One soft mode can dominate that part in a cell.", "known_error": "These weren't themselves checked against measurements. In 356 oxide cells both constants were a median 2% above those of a method in VASP, whose static constant erred by about 25% against measured oxides. That one was 1.6 to 1.8 times too high for five of nine films with much La or Zr, and only 0.4 to 0.6 of the four highest measured constants, those of Nb₂O₅, SrTa₂O₆, LaLuO₃ and a bismuth borate.", "electronic_dielectric_constant": 3.28, "static_dielectric_constant": 8.95, "mean_born_charges_e": {"Ba": 2.69, "N": -2.24, "O": -1.97, "Si": 3.05}}, "run_times": ["r²SCAN+rVV10 relaxation, perturbation theory with a field and Allen–Feldman sums in our DFT code (101 atoms): 590 s on 16 vCPUs (AMD EPYC)."]}